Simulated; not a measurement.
{"formula": "Pb2OsF8", "space_group": "P-1", "property": "effective masses", "method": {"name": "r²SCAN+rVV10 without spin–orbit coupling or phonons, as the bare bands' conductivity masses, averaged over each edge's carriers at 300 K", "program": "The DFT code and BoltzTraP2 26.3.1"}, "notes": ["A carrier's mass is the harmonic mean over directions.", "The distance to the next band is the least at one k-point, among the states within 0.1 eV of the edge.", "Spin–orbit coupling on its heavy atoms can change the masses markedly.", "The moments are held in their order, which a real crystal may have lost at 300 K. Another order, even of nearly the same energy, can halve or double a heavy mass.", "Values are capped at 50 mₑ. A heavier mass is only rough, and the interpolation's noise can make it far too light.", "The remaining notes are on the crystal's structure and ground state.", "Without a U, the gap in r²SCAN+rVV10 of a compound with moments on an open d shell can be several times too narrow.", "The magnetic orders were compared without spin–orbit coupling, which is strong on Os, and can change which is lowest.", "r²SCAN+rVV10 can choose the wrong magnetic order, or give one to a crystal that really has none."], "caution": "Some of these results are doubtful; see the notes after them.", "values": {"electron_mass_mₑ": "over 50", "electron_masses_by_direction_mₑ": {"at 9° from [10−1]": 49, "at 30° from the normal to the bc plane": "over 50", "at 16° from b": "over 50"}, "electron_mass_within_layers_mₑ": "over 50", "electron_density_of_states_mass_mₑ": 29, "effective_density_of_conduction_states_at_300_K_per_cm3": 3.9e+21, "distance_to_the_next_conduction_band_of_its_spin_eV": 0.0, "hole_mass_mₑ": 42, "hole_masses_by_direction_mₑ": {"at 11° from [01−1]": 19, "at 23° from [1−1−1]": "over 50", "at 22° from a": "over 50"}, "hole_mass_within_layers_mₑ": 36, "hole_density_of_states_mass_mₑ": 19, "effective_density_of_valence_states_at_300_K_per_cm3": 2.1e+21, "distance_to_the_next_valence_band_of_its_spin_eV": 0.6}, "structure": {"cell": {"a": 4.674, "b": 6.613, "c": 7.175, "alpha": 64.69, "beta": 75, "gamma": 50.38}, "sites": [["Pb", "2i", 0.0054, 0.6671, 0.657], ["Os", "1a", 0, 0, 0], ["F", "2i", 0.2418, -0.0073, 0.7301], ["F", "2i", -0.1221, 0.3619, 0.9623], ["F", "2i", 0.3616, 0.3936, 0.4551], ["F", "2i", 0.4424, 0.8132, 0.1416]], "relaxed_in": "r²SCAN+rVV10", "starting_structure": "a calculated one from the Alexandria database"}, "ground_state": {"method": "r²SCAN+rVV10", "program": "dft", "energy_above_hull_meV_per_atom": 36, "magnetic_order": "antiferromagnetic", "kind_of_order_is_decided_in_this_method": false}, "notes_on_the_results": {"notes": ["Electrons: 49.3 mₑ at 9° from [10−1], 92 at 30° from the normal to the bc plane and 160 at 16° from b, with a harmonic mean of 80. Within the layers the mass runs from 68 mₑ at 14° from [01−1] to 120 at 4° from a, with a harmonic mean of 87. Their density-of-states mass, with all bands and valleys, is 29.1 mₑ. At the edge's own wavevector, the next band of its spin lies 0.03 eV higher. Among the states within 0.1 eV of the edge, that vertical distance falls to zero.", "Holes: 18.8 mₑ at 11° from [01−1], 65 at 23° from [1−1−1] and 340 at 22° from a, with a harmonic mean of 42.0. Within the layers the mass runs from 19.3 mₑ along [01−1] to 310 at 19° from a, with a harmonic mean of 36.3, or 27.8 with the heavier counted as 50. Their density-of-states mass, with all bands and valleys, is 18.9 mₑ. At the edge's own wavevector, the next band of its spin lies 0.62 eV lower. Among the states within 0.1 eV of the edge, that vertical distance falls to about 0.60 eV.", "The gap of these bands, 0.86 eV, is well under HSE06's, 2.42, so their edges may be other states than the real ones, or have other shapes.", "The magnetic cell is twice as large as the crystal's primitive cell. That folds the bands, so the next band can be the same one, brought from another wavevector.", "The remaining notes are on the crystal's structure and ground state.", "The crystal's relaxation moved far from the starting structure.", "The magnetic order is undecided, since the lowest states are too close to rank with confidence.", "The gap depends on the order: in r²SCAN+rVV10 and on the same k-points, another state, with a net moment of 2.0 μB per formula unit, has a gap that is 0.11 eV narrower."], "on_the_method": {"known_error": "We have no test on magnets or on bands as narrow as its electrons' and holes', whose masses depend strongly on the functional, and whose real carriers often hop as small polarons."}}, "run_times": {"this_property": ["r²SCAN+rVV10 single point with band energies, 5 runs (22 atoms, 140 k-points, spin-polarised): from 25 s (bands at 1 k-point) to 2.5 min (bands at 320 k-points) on 16 vCPUs (Intel Xeon), summing to 5.8 min.", "BoltzTraP2, band interpolation and Boltzmann transport (22 atoms, 6 bands, 100 irreducible k-points): 5 s on 4 vCPUs (AMD EPYC).", "Together these used 92 vCPU-minutes."]}}